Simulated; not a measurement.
{"formula": "SnSe", "space_group": "Pnma", "property": "relaxed structure and ground state", "method": {"name": "LAK", "program": "VASP 6.6.1", "in_general": "The crystal is relaxed with density functional theory in VASP, a plane-wave PAW code, using LAK, a meta-GGA functional, with spin. DFT starts from a learned potential's guess (PET-MAD or PET-OMat) where that lies near the starting structure, and from the starting structure too where the guess goes far. A few collinear magnetic orders are tried wherever a moment survives, and the relaxation keeps the starting symmetry unless such an order lowers it. All this is at 0 K, for perfectly ordered crystals, without zero-point energy, spin–orbit coupling, a Hubbard U or long-range dispersion forces. VASP gives the energies, forces and stresses, and our own optimiser moves the atoms and the cell, with the stress corrected for the finite cutoff."}, "structure": {"cell": {"a": 12.287, "b": 4.16, "c": 5.024}, "sites": [["Sn", "4c", 0.1259, 0.25, 0.148], ["Se", "4c", 0.3464, 0.25, 0.0121]], "relaxed_in": "LAK", "starting_structure": "a calculated one from the Materials Project", "before_relaxation": {"space_group": "Pnma", "cell": {"a": 11.664, "b": 4.126, "c": 4.701}, "sites": [["Sn", "4c", 0.1188, 0.25, 0.1234], ["Se", "4c", 0.3514, 0.25, 0.0092]]}}, "values": {"volume_Å3_per_atom": 32.1, "density_g_per_cm3": 5.11, "formation_energy_eV_per_atom": -0.419, "band_gap_eV": 1.54, "least_direct_gap_eV": 1.73, "magnetic_order": "none"}, "notes_on_the_results": {"notes": ["Relaxed SnSe: space group Pnma, 8 atoms in the primitive cell, 32.10 Å³ per atom, 5.11 g/cm³", "Neighbours: Sn has 3 Se (2 at 2.79 and 1 at 2.80 Å) [SnSe₃ trigonal pyramid]. Se has 3 Sn (2 at 2.79 and 1 at 2.80 Å).", "The strongest bonds, judged by their lengths, form layers, and the shortest contact between those is Sn–Se at 3.83 Å.", "Formation energy: −0.419 eV per atom, from grey Sn (space group Fd-3m) and trigonal Se (space group P3_121).", "Magnetism: no moments survive from a start with parallel spins.", "Band gap (LAK): 1.54 eV, indirect, from Γ to a point near k = (0, 0.4, 0). The least direct gap is 1.73 eV, at Γ. Here k is in the reciprocal axes of the conventional cell."]}, "run_times": {"this_calculation": ["VASP, LAK single point (8 atoms, 24 k-points, spin-polarised, light settings): 1.9 min on 4 vCPUs (AMD EPYC).", "The learned potential PET-OMat, finite-difference Hessian to precondition DFT's relaxation, 3 runs (8 atoms): 10 to 12 s each on 4 vCPUs (AMD EPYC), summing to 32 s.", "VASP, LAK relaxation, 2 runs (8 atoms, 24 k-points): 6.3 min (5 steps) and 13 min (11 steps) on 4 vCPUs (AMD EPYC).", "VASP, LAK relaxation (8 atoms, 72 k-points, 7 steps): 5.3 min on 16 vCPUs (AMD EPYC).", "VASP, LAK single point with band energies (8 atoms, 40 k-points, bands at 105 k-points): 11 min on 4 vCPUs (Intel Xeon).", "Together these used 3.6 vCPU-hours."]}}